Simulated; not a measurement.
{"material": "amorphous Hf₆₁Al₂₄Ti₁₀La₅ oxide", "family": "amorphous high-κ oxides", "design": {"base": "Hf", "second": "Al", "second_percent": 24, "third": "Ti", "third_percent": 10, "fourth": "La", "fourth_percent": 5, "nitrogen": 0}, "nominal_atomic_percent": {"Al": 8.41, "Hf": 21.37, "La": 1.75, "O": 64.97, "Ti": 3.5}, "method": "One cell of this glass, which learned potentials quenched from the melt and DFT then relaxed. One cell's values scatter about the glass's. Springs kept the hot anions from pairing. So fast a quench leaves more disorder than a real glass has, and the composition may really crystallise or unmix. VASP then calculated the cells in r²SCAN+rVV10 at one k-point, without spin. A cell counts as relaxed if no force is over 0.15 eV/Å. A learned potential proposes how the ions follow a strain or a field, and directions in which it slides are pinned. That can leave one cell's modulus a fifth too high. The moduli are Voigt's averages, an upper bound. Neighbours are counted within 1.32 times the cation's usual distance to its three nearest anions, and their means are over the cations. The mean bond length averages each kind of bond's median. The formation energy is from the elements' crystals and molecules, whose runs had their own cutoff and k-meshes, with no correction. The electrons' responses are plain r²SCAN's. The spectrum is of independent electrons on a finer mesh, with the empty bands raised by HSE06's shift. Tauc's line is fitted where α is 30,000 to 200,000 per cm, and no gap is given where it ends well below the cells' lowest transitions. The index is at 633 nm, from ε∞ in a finite field, with that spectrum's dispersion.", "check_against_measurements": {"summary": "Against measurements on dense films and bulk glasses of oxides and oxynitrides, this method's mean error, and its root-mean-square error in a change, were: density 1% low and 5% (45 cases); Young's modulus 18% low and 21% (29 cases); index 1% high and 3% (34 cases); dielectric constant κ 3% low and 37% (76 cases); Tauc gap 13% low and 23% (31 cases, and 1 with no value). Over amorphous materials of all sorts, they were 1% high and 2% for 50 bond lengths, and 1% high and 13% for 53 coordination numbers. No formation energy or thermal conductivity was compared.", "properties": {"density": {"bar": "met", "least_change_taken_as_resolved": "12%"}, "Young's modulus": {"bar": "missed, with an error in a change of 21% (23% among films), against a bar of 11% and 64% for predicting no change", "least_change_taken_as_resolved": "26%"}, "refractive index": {"bar": "missed, with an error in a change of 4.1% among films, against a bar of 3.5% and 19% for predicting no change", "least_change_taken_as_resolved": "7%"}, "dielectric constant κ": {"bar": "missed, with an error in a change of 37% (45% among films), against a bar of 15% and 90% for predicting no change", "least_change_taken_as_resolved": "57%"}, "Tauc gap": {"bar": "missed, with an error in a change of 23%, against a bar of 9% and 39% for predicting no change", "least_change_taken_as_resolved": "26%"}, "mean bond length": {"bar": "missed, with an error in a change of 2.7% among films, against a bar of 2% and 22% for predicting no change", "least_change_taken_as_resolved": "4%"}, "mean coordination number": {"bar": "missed, with an error in a change of 13% (15% among films), against a bar of 10% and 69% for predicting no change", "least_change_taken_as_resolved": "17%"}}}, "atoms_in_the_cell": {"Al": 9, "Hf": 21, "La": 1, "O": 65, "Ti": 4}, "density_g_per_cm3": 7.236, "youngs_modulus_gpa": 139.423, "mean_coordination": 5.743, "mean_bond_length_angstrom": 2.035, "formation_energy_ev_per_atom": -3.561, "bulk_modulus_gpa": 112.868, "shear_modulus_gpa": 53.868, "failures": [], "structure_from_the_learned_potential": {"cubic_cell_side_angstrom": 10.746, "positions_angstrom": {"Al": [[6.816, 3.067, 1.57], [6.929, 5.539, 3.713], [3.488, 6.998, 9.905], [9.294, 2.492, 8.503], [2.706, 1.515, 3.851], [7.581, 7.933, 7.929], [3.554, 8.376, 7.108], [2.378, 4.358, 7.182], [8.694, 3.278, 4.245]], "Hf": [[6.331, 7.472, 1.579], [0.169, 6.876, 8.23], [0.569, 9.09, 6.044], [5.311, 5.199, 6.75], [0.357, 10.668, 2.673], [5.959, 1.901, 4.717], [1.052, 2.054, 9.995], [10.316, 5.508, 5.433], [7.72, 5.233, 9.464], [1.348, 5.153, 10.71], [7.965, 10.691, 6.268], [3.397, 9.14, 1.65], [6.238, 2.084, 8.106], [3.486, 0.948, 6.894], [4.944, 9.492, 9.568], [4.114, 1.601, 1.481], [8.136, 10.392, 9.898], [6.074, 8.332, 4.699], [7.298, 10.591, 2.494], [4.061, 3.726, 9.791], [0.41, 1.717, 6.069]], "La": [[3.47, 5.334, 3.455]], "O": [[3.414, 5.002, 5.743], [3.987, 1.16, 4.98], [1.89, 6.48, 9.237], [4.2, 2.071, 8.432], [9.84, 9.303, 10.603], [1.953, 7.852, 6.708], [10.733, 3.625, 0.092], [9.992, 7.449, 2.035], [6.854, 3.624, 3.344], [6.724, 6.247, 7.858], [9.218, 1.472, 9.947], [2.862, 0.244, 2.576], [8.128, 1.712, 7.482], [1.979, 3.743, 9.103], [8.891, 7.046, 8.774], [7.706, 6.591, 0.354], [5.87, 3.357, 6.234], [5.641, 5.75, 2.354], [10.157, 3.364, 5.398], [0.468, 8.846, 8.439], [7.356, 7.325, 3.363], [7.758, 1.493, 1.373], [6.836, 10.293, 4.491], [3.368, 2.882, 2.995], [1.485, 5.829, 1.793], [4.403, 8.414, 5.622], [4.757, 7.865, 0.353], [6.319, 0.541, 9.427], [10.084, 7.344, 6.318], [3.864, 4.884, 8.114], [0.996, 1.314, 4.092], [2.808, 2.468, 0.227], [7.942, 1.766, 4.866], [10.524, 6.406, 10.382], [5.293, 3.046, 0.679], [1.744, 0.034, 6.421], [0.889, 6.154, 4.192], [7.986, 3.879, 0.474], [2.732, 8.646, 10.374], [3.519, 5.403, 0.047], [6.729, 8.738, 9.28], [9.944, 10.743, 5.906], [8.492, 5.077, 4.554], [5.869, 0.79, 6.569], [5.711, 1.286, 2.774], [1.242, 9.209, 1.475], [4.337, 7.629, 8.5], [5.381, 8.993, 2.721], [7.294, 8.628, 6.31], [3.895, 9.989, 7.898], [4.444, 10.591, 0.492], [9.524, 3.053, 2.714], [2.22, 2.639, 6.492], [0.716, 9.001, 4.056], [6.127, 3.934, 9.01], [0.763, 5.199, 7.058], [5.804, 6.111, 5.001], [9.207, 10.491, 2.92], [9.012, 4.193, 8.501], [0.243, 1.257, 1.115], [8.542, 9.842, 8.06], [1.666, 0.215, 9.621], [7.464, 9.305, 0.946], [2.901, 7.637, 2.858], [0.164, 2.054, 8.065]], "Ti": [[1.017, 9.423, 10.092], [0.977, 7.384, 2.797], [9.439, 2.569, 1.04], [9.325, 7.574, 0.404]]}}, "structure_relaxed_by_dft": {"cubic_cell_side_angstrom": 10.715, "positions_angstrom": {"Al": [[6.798, 3.058, 1.568], [6.905, 5.528, 3.699], [3.494, 6.978, 9.883], [9.269, 2.491, 8.472], [2.696, 1.506, 3.843], [7.589, 7.936, 7.899], [3.524, 8.334, 7.096], [2.37, 4.336, 7.162], [8.662, 3.264, 4.255]], "Hf": [[6.326, 7.457, 1.566], [0.198, 6.859, 8.208], [0.542, 9.065, 6.027], [5.293, 5.203, 6.737], [0.361, 10.633, 2.665], [5.917, 1.912, 4.696], [1.053, 2.047, 9.955], [10.268, 5.496, 5.433], [7.712, 5.234, 9.422], [1.361, 5.122, 10.692], [7.919, 10.664, 6.244], [3.398, 9.113, 1.645], [6.222, 2.09, 8.081], [3.483, 0.932, 6.88], [4.939, 9.469, 9.537], [4.099, 1.599, 1.468], [8.113, 10.362, 9.875], [6.034, 8.313, 4.681], [7.267, 10.569, 2.494], [4.059, 3.715, 9.761], [0.407, 1.698, 6.054]], "La": [[3.456, 5.324, 3.443]], "O": [[3.402, 4.981, 5.725], [3.976, 1.136, 4.959], [1.898, 6.47, 9.232], [4.187, 2.059, 8.423], [9.81, 9.275, 10.572], [1.912, 7.81, 6.731], [10.71, 3.607, 0.101], [9.966, 7.415, 2.015], [6.819, 3.612, 3.344], [6.73, 6.242, 7.815], [9.19, 1.472, 9.914], [2.843, 0.239, 2.566], [8.107, 1.707, 7.457], [1.974, 3.733, 9.065], [8.882, 7.037, 8.761], [7.69, 6.569, 0.348], [5.849, 3.356, 6.224], [5.634, 5.729, 2.333], [10.121, 3.348, 5.401], [0.464, 8.846, 8.428], [7.339, 7.312, 3.352], [7.735, 1.485, 1.358], [6.788, 10.276, 4.478], [3.379, 2.875, 3.005], [1.491, 5.808, 1.8], [4.357, 8.394, 5.602], [4.747, 7.837, 0.348], [6.301, 0.534, 9.392], [10.032, 7.331, 6.311], [3.851, 4.872, 8.092], [0.987, 1.316, 4.074], [2.781, 2.498, 0.251], [7.905, 1.753, 4.856], [10.502, 6.354, 10.338], [5.289, 3.022, 0.656], [1.74, 0.014, 6.394], [0.87, 6.136, 4.19], [7.971, 3.868, 0.467], [2.74, 8.636, 10.335], [3.525, 5.39, 0.057], [6.719, 8.7, 9.26], [9.907, 10.706, 5.885], [8.451, 5.062, 4.558], [5.843, 0.792, 6.557], [5.697, 1.299, 2.748], [1.241, 9.174, 1.461], [4.341, 7.584, 8.466], [5.358, 8.97, 2.708], [7.26, 8.611, 6.279], [3.879, 9.944, 7.877], [4.44, 10.566, 0.494], [9.48, 3.033, 2.719], [2.22, 2.618, 6.472], [0.705, 8.974, 4.038], [6.11, 3.944, 8.979], [0.762, 5.184, 7.042], [5.771, 6.103, 4.976], [9.179, 10.449, 2.908], [9.001, 4.19, 8.458], [0.236, 1.233, 1.097], [8.516, 9.794, 8.032], [1.706, 0.224, 9.583], [7.433, 9.288, 0.938], [2.893, 7.619, 2.859], [0.166, 2.036, 8.041]], "Ti": [[1.023, 9.412, 10.069], [0.972, 7.366, 2.793], [9.414, 2.555, 1.039], [9.311, 7.536, 0.379]]}}, "run_times": ["melt and quench on the learned potential PET-MAD-S 1.6 (with VASP's single points, to correct its pressure), 6 runs (97 to 100 atoms): 6,527 to 8,247 s each on 4 vCPUs (AMD EPYC).", "r²SCAN+rVV10 relaxation in VASP, 6 runs (97 to 100 atoms): 315 to 2,841 s each on 16 vCPUs (AMD EPYC, Intel Xeon).", "r²SCAN response to a field in VASP, 4 runs (97 to 100 atoms): 1,223 to 2,895 s each on 16 vCPUs (AMD EPYC, Intel Xeon).", "r²SCAN+rVV10 force constants in VASP, 4 runs (97 to 100 atoms): 712 to 1,027 s each on 16 vCPUs (AMD EPYC, Intel Xeon).", "r²SCAN+rVV10 elastic constants in VASP, 6 runs (97 to 100 atoms): 1,175 to 1,770 s each on 16 vCPUs (AMD EPYC, Intel Xeon).", "HSE06 levels in VASP, 4 runs (97 to 100 atoms): 216 to 404 s each on 16 vCPUs (AMD EPYC, Intel Xeon).", "r²SCAN optical spectrum in VASP, 4 runs (97 to 100 atoms): 518 to 1,348 s each on 16 vCPUs (AMD EPYC, Intel Xeon)."]}